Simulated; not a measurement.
{"formula": "Ba2Nb2O7", "space_group": "Cmc2_1", "property": "point defect", "of": {"defect": "Ba vacancy", "site": ["Ba", "4a", 0, 0.0514, 0]}, "method": {"name": "HSE06 supercell at one k-point, with the atoms held where r²SCAN left them after a search in PBEsol, and corrected for its size", "program": "VASP 6.6.1, with our DFT code for the band gap and the permittivities, and pydefect 0.10.1 for the correction"}, "notes": ["VASP then ran HSE06 on six of the defect's structures and on the perfect cell, with the atoms held. Those are the states that were stable in r²SCAN or might become so, and the hybrid hasn't tested any other charge. The valence-band top is the perfect cell's highest level, moved by r²SCAN's step from its k-point to the true top, and the gap of 4.3 eV is HSE06's by our DFT code.", "Only the nearest neighbours are listed, so longer bonds may be left out.", "The remaining notes are on the crystal's structure and ground state.", "In a wide-gap oxide of Ti, V, Nb, Ta, Mo or W, the gap in r²SCAN is typically 0 to 15% below the measured edge of absorption, by our tests."], "caution": "Some of these results are doubtful; see the notes after them.", "structure": {"cell": {"a": 4.018, "b": 27.277, "c": 6.019}, "sites": [["Ba", "4a", 0, 0.0514, 0], ["Ba", "4a", 0, 0.2008, 0.4276], ["Nb", "4a", 0, 0.3364, 0.451], ["Nb", "4a", 0, 0.4389, 0.9934], ["O", "4a", 0, 0.0531, 0.5242], ["O", "4a", 0, 0.1527, 0.9833], ["O", "4a", 0, 0.2873, 0.6632], ["O", "4a", 0, 0.2968, 0.2116], ["O", "4a", 0, 0.3906, 0.7828], ["O", "4a", 0, 0.403, 0.2788], ["O", "4a", 0, 0.4941, 0.7899]], "relaxed_in": "r²SCAN", "starting_structure": "a guess, made by putting other elements into another crystal's structure, and relaxing or resizing it with learned potentials"}, "values": {"host_band_gap_eV": 4.26, "stable_charges": [2, 1, 0, -2], "transition_levels": [{"charges": "+2/+1", "above_valence_band_eV": 0.79, "below_conduction_band_eV": 3.46}, {"charges": "+1/0", "above_valence_band_eV": 1.1, "below_conduction_band_eV": 3.16}, {"charges": "0/-2", "above_valence_band_eV": 1.21, "below_conduction_band_eV": 3.05}]}, "ground_state": {"method": "r²SCAN", "program": "our DFT code", "energy_above_hull_meV_per_atom": 10, "magnetic_order": "none"}, "notes_on_the_results": {"notes": ["Charges from +2 to −2 were calculated, in a supercell of 88 atoms whose images lie 10.0 Å apart. There, at one mean-value k-point, away from Γ, VASP relaxed 52 defect structures with PBEsol, and then, with r²SCAN, the best at each charge that the defect held. A relaxation stops, often at its first step in the second functional, once it is predicted to gain under 4 meV more in the first or 8 meV in the second, and that gain is counted. One that runs out of steps may have up to 50 meV left. The size correction (after Kumagai and Oba) uses a static permittivity of 25 to 195 by axis. Of two sites it is on the one that is lowest at a charge of −2, by 0.73 eV in PBEsol. Its other charges were started only there, and on another site its levels may differ.", "As the Fermi level rises through the gap, the defect's charge goes from +2 to +1, then 0, then −2. (+2/+1) lies 0.79 eV above the valence-band top and 3.46 eV below the conduction-band bottom. (+1/0) lies 1.10 eV above the valence-band top and 3.16 eV below the conduction-band bottom. (0/−2) lies 1.21 eV above the valence-band top and 3.05 eV below the conduction-band bottom. It takes more than one electron at once (negative U), and there the charge −1 lies 0.48 eV higher.", "Counting from the valence-band top, the study from r²SCAN's energies, in the same gap, has (+2/+1) at 0.65 eV; (+1/0) at 1.08 eV; (0/−2) at 1.22 eV.", "At a charge of −2, its 12 nearest O (at first 2.71 to 3.16 Å away) move about 0.05 Å outwards. At a charge of 0, one O atom nearby moves 1.7 Å towards the site, and then has 2 Nb at 1.91 to 2.44 Å and 2 Ba at 2.79 Å, while one other O atom moves 1.2 Å, and two O have formed a bond of 1.49 Å. At a charge of +1, with one unpaired electron and 87% of the atoms' spin on two O, one O atom nearby moves 1.8 Å towards the site, and then has 1 Nb at 1.92 Å, while one other O atom moves 1.4 Å, and two O have formed a bond of 1.34 Å. At a charge of +2, one O atom nearby moves 2.2 Å towards the site, and then has 2 O at 1.48 Å, while one other O atom moves 2.1 Å towards the site.", "At a charge of +1, HSE06 leaves a force of 1.3 eV/Å, net of any in the perfect cell, on an atom, so that state might gain up to some tenths of an eV by relaxing.", "At a charge of +2 and 0 at least one starting structure didn't settle, or rearranged the whole cell, and is left out. At a charge of 0 or above, the vacancy's holes can bond the anions around it in many ways. So further starting structures brought those anions together, or moved one towards the empty site. The most promising new structures, if any, were also relaxed in r²SCAN, and count where it finds them clearly lower. A still lower one isn't ruled out.", "In the study in r²SCAN, the last hole at a charge of +2 is bound hardly more deeply, if at all, than one that traps itself in the perfect crystal, which gains 0.69 eV with its self-interaction avoided. So it may belong or pass to the host, and that charge may not be stable. In such a compound of Nb, HSE06's gap may be too wide as well as too narrow, and the levels' depths err with it."], "on_the_method": {"known_error": "This sort of defect wasn't checked systematically, but donors' levels deeper than 0.1 eV were 0.3 eV from measured ones on average, and anion vacancies' 0.5 eV."}}, "run_times": {"this_property": ["Our DFT code, r²SCAN single point (22 atoms, 40 k-points): 19 s on 4 vCPUs (AMD EPYC).", "Our DFT code, HSE06 single point (22 atoms, 36 k-points): 82 s on 16 vCPUs (AMD EPYC).", "Our DFT code, r²SCAN single point with band energies (22 atoms, 100 k-points, bands at 4 k-points): 35 s on 4 vCPUs (AMD EPYC).", "Our DFT code, r²SCAN DFPT Γ-point phonons, permittivity and Born charges with their ground state (22 atoms, 40 k-points, further k-points of its own for the field's response): 1.8 min on 16 vCPUs (AMD EPYC).", "Our DFT code, r²SCAN DFPT Γ-point phonons with their ground state (22 atoms, 120 k-points): 3.3 min on 16 vCPUs (AMD EPYC).", "pydefect, finite-size charge corrections, 48 runs: 2 to 9 s each on 4 vCPUs, summing to 2.5 min.", "Its runs, timed or not, include those on the perfect crystal, and the semilocal search for the defect's structures."]}}